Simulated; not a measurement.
{"formula": "CuTiPSe5", "space_group": "P-1", "property": "point defect", "of": {"defect": "Mn on Cu's site", "site": ["Cu", "2i", 0.447, 0.732, 0.8628]}, "method": {"name": "r²SCAN+rVV10 supercell at one k-point, searched from several starting structures in PBEsol, corrected for its size, and set against HSE06's band edges", "program": "VASP 6.6.1, with our DFT code for the band edges and the permittivity, and pydefect 0.10.1 for the correction", "known_error": "Twenty-nine levels of Ti to Cu, nearly all in tetrahedral semiconductors, were 0.2 eV from measured ones on average, but both in gaps of over 3.5 eV were 0.8 too high; formation energies were 0.5 eV off for Schottky and Frenkel pairs, nearly all in halides, and a like calculation of neutral oxygen vacancies was 0.8 eV off."}, "notes": ["Charges from +4 to 0 were calculated, in a supercell of 96 atoms whose images lie 11.4 Å apart. There, at one mean-value k-point, away from Γ, VASP relaxed 30 defect structures with PBEsol, and then, with r²SCAN+rVV10, the best at each charge that the defect held. A relaxation stops, often at its first step in the second functional, once it is predicted to gain under 4 meV more in the first or 8 meV in the second, and that gain is counted. One that runs out of steps may have up to 50 meV left. The size correction (after Kumagai and Oba) uses a static permittivity of 6.7 to 19.0 by axis, from our DFT code's perturbation theory with r²SCAN. That functional gives this crystal a direct gap of only 0.40 eV, so the permittivity is a rough one, from a coarse k-mesh that avoids the points of high symmetry. Of two sites it is on the one that is lowest at a charge of +4, by 0.09 eV in PBEsol. Its other charges were started only there, and on another site its levels may differ.", "Only the nearest neighbours are listed, so longer bonds may be left out.", "The remaining notes are on the crystal's structure and ground state.", "r²SCAN+rVV10 puts Cu's and Ag's filled d levels too high, so such a compound's gap is typically 0.6 to 1.1 eV too narrow, and can close."], "caution": "Some of these results are doubtful; see the notes after them.", "structure": {"cell": {"a": 7.29, "b": 7.202, "c": 15.276, "alpha": 78.32, "beta": 89.96, "gamma": 76.75}, "sites": [["Cu", "2i", 0.0355, 0.3471, 0.3714], ["Cu", "2i", 0.447, 0.732, 0.8628], ["Ti", "2i", 0.2256, 0.4997, 0.4998], ["Ti", "2i", 0.2727, 0.5028, 0.9999], ["P", "2i", 0.0649, 0.2148, 0.1554], ["P", "2i", 0.4636, 0.6578, 0.6478], ["Se", "2i", 0.0088, 0.4596, 0.8848], ["Se", "2i", 0.0616, 0.2289, 0.529], ["Se", "2i", 0.0925, 0.0806, 0.2943], ["Se", "2i", 0.1534, 0.8667, 0.9257], ["Se", "2i", 0.2516, 0.5549, 0.3283], ["Se", "2i", 0.275, 0.4438, 0.6717], ["Se", "2i", 0.3191, 0.1395, 0.0716], ["Se", "2i", 0.4122, 0.8996, 0.7113], ["Se", "2i", 0.4393, 0.7597, 0.4997], ["Se", "2i", 0.4754, 0.612, 0.1003]], "relaxed_in": "r²SCAN+rVV10", "starting_structure": "a guess, made by putting other elements into another crystal's structure, and relaxing or resizing it with learned potentials"}, "values": {"host_band_gap_eV": 0.93, "stable_charges": [0], "further_charges_may_be_stable": true, "transition_levels": [], "formation_energy_with_fermi_level_at_valence_band_top_eV": {"+1": 1.58, "0": 1.22}, "formation_energy_with_fermi_level_in_mid_gap_eV": 1.22, "growth_for_these_energies": {"favours_the_defect": "most", "chemical_potentials_from_elements_at_0_K_eV": {"Mn": -2.08, "Cu": -0.41}, "in_equilibrium_with": ["solid TiSe₂ from the Materials Project", "solid MnPSe₃ from the Materials Project"]}, "unpaired_electrons": {"0": 4}}, "ground_state": {"method": "r²SCAN+rVV10", "program": "our DFT code", "energy_above_hull_meV_per_atom": 0, "magnetic_order": "none"}, "notes_on_the_results": {"notes": ["Aligned by the mean electrostatic potential, HSE06's valence-band top lies 0.24 eV below r²SCAN+rVV10's, and its conduction-band bottom 0.32 eV above r²SCAN+rVV10's, whose gap is 0.37 eV with the supercell's settings. Unless it is said below, a deep level stays put while those edges move, so its depth changes by that edge's shift.", "The defect is neutral at every Fermi level, with no level in the gap. No positive state was found to be stable in the gap (though the crossing (+1/0) lies only 0.36 eV inside the valence band).", "At a charge of 0, with four unpaired electrons and 80% of the atoms' spin on one Mn, it has 4 Se at 2.46 to 2.54 Å and 1 Ti at 3.05 Å, where Cu had 4 Se at 2.36 to 2.42 Å and 1 Ti at 2.88 Å.", "Where Mn has a partly filled d or f shell, its levels are less sure, since r²SCAN misplaces such a shell. At a charge of +2 a state with four unpaired electrons lay lowest in PBEsol, but had some of its charge in a band. So the one that was kept, with no unpaired electrons, may be an excited state, and that charge more stable than it seems. No run was made at a negative charge, since the search stops where PBEsol shows no level of the defect's own for more electrons, so such a state isn't ruled out.", "With the Fermi level at the valence-band top, the formation energy is 2.64 eV at a charge of +2. By these runs that charge is never stable, and in a larger cell the defect may not keep it.", "Elemental Mn is taken as antiferromagnetic, body-centred cubic δ-Mn. That came out below α-Mn, the real form at room temperature, in the collinear magnetic orders that we calculated."]}, "run_times": {"this_property": ["Our DFT code, r²SCAN single point, 2 runs (32 atoms): 12 s (16 k-points) and 31 s (60 k-points) on 16 vCPUs (AMD EPYC).", "Our DFT code, r²SCAN single point with band energies, 3 runs (32 atoms): from 21 s (24 k-points, bands at 4 k-points) to 87 s (36 k-points, bands at 134 k-points) on 16 vCPUs, summing to 2.4 min.", "Our DFT code, HSE06 single point with band energies (32 atoms, 12 k-points, bands at 2 k-points): 5.8 min on 32 vCPUs (Intel Xeon).", "Our DFT code, HSE06 single point (32 atoms, 12 k-points): 4.2 min on 32 vCPUs (Intel Xeon).", "Our DFT code, r²SCAN DFPT permittivity and Born charges with their ground state (32 atoms, 12 k-points): 32 min on 16 vCPUs (AMD EPYC).", "Our DFT code, r²SCAN DFPT Γ-point phonons with their ground state (32 atoms, 12 k-points): 2.6 min on 16 vCPUs (AMD EPYC).", "pydefect, finite-size charge corrections, 26 runs: 2 to 4 s each on 4 vCPUs, summing to 59 s.", "Its runs, timed or not, include those on the perfect crystal, and any on an element, but not those behind its hull of competing phases."]}}